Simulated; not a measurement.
{"formula": "Ni7Si3", "space_group": "C2/m", "property": "electric field gradients and quadrupole couplings", "method": {"name": "r²SCAN", "program": "our DFT code", "known_error": "In our tests on 74 crystals, 83 quadrupole couplings of various elements lay typically 10% from the measured ones, and within 25% four times in five, though small ones can be far off."}, "notes": ["The gradients are for atoms at rest. Vzz is the tensor's principal value of largest size. A coupling is the size of eQVzz/h, for the isotope's tabulated quadrupole moment Q (Stone, IAEA, INDC(NDS)-0833, 2021). A site's number counts its element's sites in the structure's order.", "The gradient at Ni1, Ni2, Ni3 and Ni4 is less sure than the known error says. In our repeats of gradients over 0.3 × 10²¹ V/m² that passed our other checks, our DFT code's and VASP's sizes differed by over a quarter at 17 of 48 sites of Ni and 12 of 44 of Ir, against 4% of all others."], "caution": "Some of these results are doubtful; see the notes after them.", "values": {"sites": {"Ni1": {"Vzz_1e21_V_per_m2": -5.31, "asymmetry": 0.09, "Vzz_axis": "along b", "isotope": "61Ni", "quadrupole_coupling_size_MHz": 20.8, "highest_NQR_line_MHz": 10.4}, "Ni2": {"Vzz_1e21_V_per_m2": 2.53, "asymmetry": 0.29, "Vzz_axis": "towards a neighbouring Si", "isotope": "61Ni", "quadrupole_coupling_size_MHz": 9.89, "highest_NQR_line_MHz": 5.02}, "Ni3": {"Vzz_1e21_V_per_m2": -3.84, "asymmetry": 0.34, "Vzz_axis": "at 74° to its shortest bond (to Si)", "isotope": "61Ni", "quadrupole_coupling_size_MHz": 15.1, "highest_NQR_line_MHz": 7.67}, "Ni4": {"Vzz_1e21_V_per_m2": -5.12, "asymmetry": 0.59, "Vzz_axis": "at 87° to its shortest bond (to Si)", "isotope": "61Ni", "quadrupole_coupling_size_MHz": 20.0, "highest_NQR_line_MHz": 10.6}, "Si1": {"Vzz_1e21_V_per_m2": 2.88, "asymmetry": 0.68}, "Si2": {"Vzz_1e21_V_per_m2": 2.99, "asymmetry": 0.39}}}, "structure": {"cell": {"a": 12.274, "b": 3.639, "c": 4.881, "beta": 103.72}, "sites": [["Ni", "2a", 0, 0, 0], ["Ni", "4i", 0.2067, 0, 0.6419], ["Ni", "4i", 0.3784, 0, 0.1253], ["Ni", "4i", 0.4162, 0, 0.6503], ["Si", "2c", 0, 0, 0.5], ["Si", "4i", 0.191, 0, 0.1609]], "relaxed_in": "r²SCAN", "starting_structure": "a calculated one from the Alexandria database"}, "ground_state": {"method": "r²SCAN", "program": "our DFT code", "energy_above_hull_meV_per_atom": 32, "magnetic_order": "none"}, "notes_on_the_results": {"notes": ["By Löwdin's projections, Ni1's d orbitals hold 8.89 electrons, and dxy + dx²−y² − (dxz + dyz)/2 − dz² is −0.09, with z along the axis of Vzz; Ni3's d orbitals hold 8.90 electrons, and dxy + dx²−y² − (dxz + dyz)/2 − dz² is −0.03, with z along the axis of Vzz; Ni4's d orbitals hold 8.91 electrons, and dxy + dx²−y² − (dxz + dyz)/2 − dz² is −0.12, with z along the axis of Vzz. These counts move charge from anions to cations, so they compare only between sites with like neighbours, and to about 0.03 electron. A positive imbalance makes Vzz more positive, but uneven p orbitals, which aren't counted, often outweigh it.", "At Si1 and Si2, a coarser mesh of k-points may change the gradient by up to a quarter, or by 0.04 × 10²¹ V/m² where it is small."]}, "run_times": {"this_property": ["Our DFT code, r²SCAN single point with electric field gradients, 2 runs (10 atoms): 27 s (1,920 k-points) and 47 s (4,200 k-points) on 16 vCPUs (AMD EPYC).", "Our DFT code, r²SCAN single point (10 atoms, 800 k-points): 17 s on 16 vCPUs (AMD EPYC).", "Together these used 24 vCPU-minutes."]}}